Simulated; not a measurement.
{"material": "amorphous SiO₂/largely crystalline HfO₂ with an oxide layer of 75% B and 25% La", "family": "dipole layers between amorphous silica and largely crystalline hafnia", "design": {"dopant": "B", "codopant": "La", "share": 25}, "added_cations_1e14_per_cm2": {"B": 5.44, "La": 1.81}, "method": "Learned potentials made this structure. NEP89 quenched the two films, and PET-MAD relaxed them, and then, with every mass set to 25 u, melted the middle of the stack at 5000 K, held it at 3200 K for 4.5 ps, cooled it to 1400 K in 9 ps and then to 100 K, and relaxed it. r²SCAN at 500 eV (PAW, Γ point, dipole correction) then relaxed it for up to 12 steps, towards 0.12 eV/Å. Atoms tagged 0 stayed where the potentials put them, and those tagged 2 moved as one body. The undoped stacks' and crystalline oxides' values were calculated beforehand in the DFT code, with the same PAW files. A threshold shift is the vacuum step of a blank, which is the same stack with a layer of HfO₂, less this stack's.", "check_against_measurements": "This method missed its check: for six elements, differences between mean shifts were 0.32 V off, where 0.25 was allowed and predicting no change gives 0.44. That supports a large change's direction, and not its size. The other quantities are unchecked.", "limits": "There is no silicon channel, gate metal or fixed charge, and the layer was put at the interface by hand. The potentials have no explicit long-range electrostatics. PET-MAD's energies favour large dipoles more than r²SCAN's do, so it probably exaggerates differences between layers. The slab's free faces can set its gap. The melt's height is fixed by an assumed volume for each oxide, which the added thickness mostly repeats.", "note": "This is one small glass. Its step scatters from glass to glass by 0.6 to 1.2 V, depending on the layer, so only the mean of many is a prediction. A state's shares are as the DFT code divides it among the atoms, and another division would give other shares.", "zero_of_the_shifts": "The blank only adds HfO₂ to HfO₂, which should shift nothing, yet its vacuum step lies 0.26 ± 0.05 V from that of the stack with no layer, for an unknown cause. So the zero of these shifts is unsure by about that much, and those from the blank were mostly more negative than the measured ones.", "threshold_shift_of_all_cells_V": {"mean": -0.348, "standard_error": 0.078, "cells": 126, "mean_from_the_stack_with_no_layer": -0.085}, "r2SCAN": {"vacuum_step_hafnia_less_silica_eV": -0.655, "slab_gap_eV": 4.511, "highest_filled_state_shares": {"Si": 0.0, "O": 0.95, "Hf": 0.05, "La": 0.0, "B": 0.0}, "lowest_empty_state_shares": {"Si": 0.0, "O": 0.38, "Hf": 0.58, "La": 0.04, "B": 0.0}, "threshold_shift_V": -1.211, "largest_force_left_eV_per_angstrom": 0.084, "dopants": {"B": {"effective_coordination_number": 2.93, "oxygen_bond_angstrom": 1.367, "share_of_its_oxygens_on_Si": 0.24, "share_of_its_oxygens_on_Hf": 0.71}, "La": {"effective_coordination_number": 4.72, "oxygen_bond_angstrom": 2.379, "share_of_its_oxygens_on_Si": 0.33, "share_of_its_oxygens_on_Hf": 0.67}}, "Si_O_Si_bridges": 43, "oxygens_on_one_Si": 10, "O_O_bonds": 0}, "structure_from_the_learned_potentials": {"cell_angstrom": [10.5, 10.5, 29.0], "elements": "Si O O O O Si O Si O O O O O O O O Si O O O O Si Si O Si Si Si Si O O O O O O O O O Si O O O Si Si O O O Si O Si Si Si Si O O Si O O O O O O O Si Si O O Si Si O Si O O O O O O O Hf O O O O O O Hf Hf Hf Hf Hf Hf Hf O O Hf Hf Hf Hf Hf Hf Hf Hf Hf Hf O O O O O Hf O O O Hf O O Hf O O O O O O O O O O O O O Hf O O Hf O O O O O Hf O O O O O O O La La B B O O O B O O O B O B O O B O", "tags": "00000110011001011111111110001000100000011011111001110100100101001111111022111212111212111222212111111221221221112122111222122212221122221112211211111111111111111111", "positions_angstrom": [[9.438, 1.567, 7.384], [3.667, 6.087, 7.544], [10.252, 8.343, 5.764], [7.912, 2.169, 7.537], [0.241, 3.894, 8.665], [0.698, 0.0, 12.721], [9.27, 1.998, 15.802], [0.986, 3.529, 7.292], [6.335, 0.138, 7.299], [5.158, 4.788, 15.778], [6.676, 0.412, 11.366], [3.45, 8.221, 9.067], [4.907, 9.695, 5.407], [1.781, 2.104, 10.429], [9.073, 8.654, 8.263], [0.965, 5.186, 13.207], [10.051, 5.261, 12.421], [6.563, 2.986, 11.824], [10.339, 4.773, 10.919], [10.424, 0.558, 11.382], [2.219, 0.604, 12.551], [6.81, 5.8, 10.092], [7.765, 2.65, 15.978], [9.99, 8.331, 10.654], [9.583, 4.735, 9.501], [6.342, 1.71, 7.654], [2.511, 9.424, 8.477], [1.383, 8.343, 5.967], [0.153, 0.429, 14.213], [2.467, 2.821, 7.414], [5.47, 8.047, 7.347], [5.261, 2.635, 6.838], [6.317, 5.605, 11.57], [9.355, 0.16, 6.604], [1.267, 4.969, 6.618], [10.402, 2.577, 6.528], [9.43, 6.233, 9.004], [3.481, 10.419, 5.819], [10.253, 1.352, 8.778], [1.695, 10.195, 9.605], [5.516, 6.227, 9.184], [2.72, 5.62, 6.297], [2.801, 1.892, 11.688], [7.902, 4.571, 9.644], [6.035, 1.926, 9.267], [8.267, 1.654, 13.107], [1.895, 3.975, 13.748], [7.583, 8.795, 6.018], [6.082, 9.27, 6.483], [5.904, 1.788, 10.879], [7.162, 0.443, 12.948], [9.033, 7.676, 9.515], [2.229, 6.995, 5.533], [7.676, 3.911, 17.056], [9.071, 9.065, 6.674], [2.196, 9.582, 5.248], [0.769, 2.976, 14.319], [1.453, 8.596, 7.573], [3.56, 4.339, 5.631], [7.841, 9.607, 13.516], [3.37, 10.364, 7.459], [7.576, 7.333, 10.156], [4.518, 7.212, 8.356], [3.714, 2.834, 6.317], [7.423, 6.252, 14.324], [8.836, 4.293, 12.849], [0.279, 1.745, 15.209], [7.68, 3.176, 13.027], [2.744, 3.223, 12.598], [0.724, 0.942, 10.005], [4.308, 1.676, 11.184], [3.457, 1.497, 5.388], [0.258, 9.824, 21.725], [3.763, 2.05, 21.933], [2.099, 5.904, 19.93], [0.48, 4.018, 17.959], [5.326, 0.829, 19.904], [7.262, 0.577, 23.314], [8.877, 5.661, 19.594], [7.257, 9.823, 21.727], [3.387, 3.304, 17.926], [4.057, 6.272, 18.558], [5.551, 3.849, 19.93], [5.509, 6.984, 23.745], [7.427, 4.178, 19.232], [3.761, 0.576, 23.312], [6.928, 5.74, 16.062], [7.07, 10.483, 19.757], [2.269, 7.401, 18.514], [2.01, 8.415, 22.21], [9.01, 3.168, 22.229], [9.008, 4.542, 23.699], [2.011, 1.727, 23.749], [8.945, 7.434, 18.48], [5.51, 8.414, 22.209], [0.072, 10.113, 19.586], [1.406, 2.33, 18.226], [5.047, 0.618, 15.51], [5.569, 7.703, 18.362], [3.655, 4.553, 19.62], [3.738, 10.227, 19.618], [7.259, 5.834, 23.324], [3.759, 5.834, 23.323], [5.488, 8.696, 20.13], [9.009, 6.983, 23.745], [5.508, 9.788, 23.676], [9.102, 8.612, 20.141], [2.008, 4.542, 23.698], [5.511, 3.166, 22.23], [3.271, 9.944, 15.36], [8.375, 7.322, 16.549], [5.015, 8.009, 14.077], [0.259, 5.833, 23.322], [9.675, 6.863, 12.484], [3.758, 4.574, 21.744], [0.261, 0.577, 23.313], [10.114, 1.491, 18.608], [8.949, 0.716, 20.34], [7.64, 1.941, 18.889], [0.259, 4.575, 21.743], [5.509, 4.542, 23.698], [7.26, 4.576, 21.743], [1.922, 8.708, 19.988], [0.26, 2.052, 21.934], [9.013, 9.787, 23.678], [2.009, 6.983, 23.743], [1.959, 0.653, 19.343], [3.76, 7.298, 21.928], [0.259, 7.297, 21.926], [9.01, 8.413, 22.21], [0.342, 6.744, 18.387], [9.169, 3.225, 20.057], [2.012, 3.166, 22.229], [9.011, 1.726, 23.751], [7.259, 7.297, 21.927], [7.262, 2.052, 21.935], [5.513, 7.278, 16.327], [4.175, 2.656, 15.765], [0.294, 4.985, 19.634], [5.513, 1.727, 23.752], [2.011, 9.789, 23.678], [1.972, 3.369, 20.081], [9.991, 9.271, 17.855], [3.755, 9.822, 21.725], [6.822, 6.091, 18.35], [5.771, 0.862, 13.71], [8.464, 9.603, 16.014], [6.766, 7.52, 12.693], [10.249, 8.021, 11.96], [4.131, 4.077, 15.414], [4.195, 1.082, 17.458], [7.247, 3.43, 14.609], [1.997, 8.051, 16.445], [5.449, 8.209, 15.299], [2.981, 4.514, 14.815], [3.84, 8.865, 18.135], [0.497, 8.87, 12.732], [8.979, 1.875, 19.437], [1.32, 1.513, 16.394], [3.961, 2.356, 17.134], [6.854, 1.342, 16.235], [6.019, 9.418, 15.739], [2.65, 9.0, 15.929], [7.202, 9.103, 18.232]]}, "structure_after_r2SCAN": {"cell_angstrom": [10.5, 10.5, 29.0], "elements": "Si O O O O Si O Si O O O O O O O O Si O O O O Si Si O Si Si Si Si O O O O O O O O O Si O O O Si Si O O O Si O Si Si Si Si O O Si O O O O O O O Si Si O O Si Si O Si O O O O O O O Hf O O O O O O Hf Hf Hf Hf Hf Hf Hf O O Hf Hf Hf Hf Hf Hf Hf Hf Hf Hf O O O O O Hf O O O Hf O O Hf O O O O O O O O O O O O O Hf O O Hf O O O O O Hf O O O O O O O La La B B O O O B O O O B O B O O B O", "tags": "00000110011001011111111110001000100000011011111001110100100101001111111022111212111212111222212111111221221221112122111222122212221122221112211211111111111111111111", "positions_angstrom": [[9.438, 1.567, 7.384], [3.667, 6.087, 7.544], [10.252, 8.343, 5.764], [7.912, 2.169, 7.537], [0.241, 3.894, 8.665], [0.604, -0.114, 12.715], [9.035, 1.803, 15.798], [0.986, 3.529, 7.292], [6.335, 0.138, 7.299], [4.935, 4.516, 15.868], [6.518, 0.319, 11.37], [3.45, 8.221, 9.067], [4.907, 9.695, 5.407], [1.681, 2.085, 10.504], [9.073, 8.654, 8.263], [0.809, 5.047, 13.239], [9.906, 5.151, 12.443], [6.457, 2.896, 11.825], [10.199, 4.677, 10.935], [10.353, 0.45, 11.361], [2.128, 0.491, 12.562], [6.802, 5.76, 10.037], [7.538, 2.464, 15.991], [9.929, 8.269, 10.679], [9.55, 4.719, 9.471], [6.342, 1.71, 7.654], [2.511, 9.424, 8.477], [1.383, 8.343, 5.967], [-0.003, 0.31, 14.174], [2.467, 2.821, 7.414], [5.47, 8.047, 7.347], [5.261, 2.635, 6.838], [6.325, 5.493, 11.506], [9.355, 0.16, 6.604], [1.267, 4.969, 6.618], [10.402, 2.577, 6.528], [9.43, 6.233, 9.004], [3.481, 10.419, 5.819], [10.253, 1.352, 8.778], [1.697, 10.199, 9.6], [5.488, 6.209, 9.174], [2.72, 5.62, 6.297], [2.706, 1.818, 11.748], [7.869, 4.549, 9.524], [5.982, 1.879, 9.264], [8.082, 1.507, 13.14], [1.701, 3.838, 13.832], [7.583, 8.795, 6.018], [6.082, 9.27, 6.483], [5.795, 1.714, 10.874], [6.96, 0.311, 12.969], [8.99, 7.662, 9.511], [2.229, 6.995, 5.533], [7.432, 3.693, 17.094], [9.071, 9.065, 6.674], [2.196, 9.582, 5.248], [0.56, 2.84, 14.371], [1.453, 8.596, 7.573], [3.56, 4.339, 5.631], [7.614, 9.454, 13.517], [3.37, 10.364, 7.459], [7.529, 7.304, 10.126], [4.518, 7.212, 8.356], [3.714, 2.834, 6.317], [7.13, 6.108, 14.34], [8.711, 4.162, 12.886], [0.054, 1.581, 15.217], [7.547, 3.048, 13.052], [2.629, 3.096, 12.731], [0.681, 0.905, 10.024], [4.197, 1.632, 11.184], [3.457, 1.497, 5.388], [-0.128, 9.558, 21.782], [3.376, 1.784, 21.99], [1.733, 5.654, 19.975], [0.115, 3.768, 18.015], [4.961, 0.555, 19.994], [6.874, 0.312, 23.371], [8.505, 5.4, 19.664], [6.87, 9.558, 21.784], [3.045, 3.014, 17.991], [3.694, 6.012, 18.601], [5.18, 3.622, 19.964], [5.122, 6.718, 23.802], [7.06, 3.919, 19.275], [3.374, 0.31, 23.369], [6.673, 5.541, 16.08], [6.706, 10.217, 19.821], [1.89, 7.148, 18.563], [1.623, 8.149, 22.266], [8.623, 2.902, 22.286], [8.621, 4.276, 23.756], [1.624, 1.462, 23.806], [8.556, 7.169, 18.564], [5.123, 8.148, 22.266], [-0.289, 9.872, 19.658], [1.038, 2.082, 18.288], [4.798, 0.421, 15.521], [5.192, 7.444, 18.393], [3.282, 4.296, 19.669], [3.378, 9.956, 19.683], [6.872, 5.568, 23.381], [3.372, 5.569, 23.38], [5.11, 8.419, 20.176], [8.622, 6.717, 23.802], [5.121, 9.523, 23.733], [8.713, 8.366, 20.2], [1.621, 4.276, 23.755], [5.124, 2.9, 22.287], [3.023, 9.708, 15.425], [8.074, 7.09, 16.608], [4.735, 7.808, 14.096], [-0.128, 5.568, 23.379], [9.557, 6.762, 12.481], [3.371, 4.308, 21.801], [-0.126, 0.312, 23.37], [9.747, 1.238, 18.664], [8.575, 0.466, 20.405], [7.268, 1.687, 18.932], [-0.128, 4.31, 21.8], [5.122, 4.277, 23.755], [6.873, 4.31, 21.8], [1.553, 8.45, 20.04], [-0.127, 1.787, 21.991], [8.626, 9.521, 23.734], [1.622, 6.718, 23.8], [1.607, 0.407, 19.407], [3.373, 7.032, 21.985], [-0.128, 7.031, 21.983], [8.623, 8.147, 22.267], [-0.037, 6.501, 18.464], [8.79, 2.961, 20.116], [1.625, 2.901, 22.286], [8.624, 1.46, 23.808], [6.872, 7.031, 21.984], [6.875, 1.786, 21.992], [5.217, 7.066, 16.346], [3.857, 2.433, 15.815], [-0.073, 4.732, 19.693], [5.126, 1.461, 23.809], [1.624, 9.523, 23.735], [1.584, 3.122, 20.133], [9.633, 9.034, 17.932], [3.368, 9.557, 21.782], [6.482, 5.855, 18.386], [5.556, 0.703, 13.726], [8.172, 9.384, 16.103], [6.495, 7.388, 12.71], [10.153, 7.92, 11.981], [3.865, 3.859, 15.517], [3.951, 0.831, 17.487], [7.08, 3.294, 14.626], [1.662, 7.857, 16.491], [5.167, 8.002, 15.321], [2.726, 4.373, 14.957], [3.472, 8.612, 18.18], [0.422, 8.753, 12.747], [8.6, 1.619, 19.496], [1.042, 1.298, 16.437], [3.646, 2.092, 17.182], [6.606, 1.161, 16.216], [5.749, 9.212, 15.746], [2.365, 8.789, 15.999], [6.836, 8.854, 18.28]]}, "run_times": ["melt and quench of 2 cells with the learned potential PET-MAD, 64 runs (164 atoms): 2,804 to 8,060 s each on 4 vCPUs (AMD EPYC, Intel Xeon).", "r²SCAN relaxation, 128 runs (164 atoms): 140 to 1,223 s each on 16 vCPUs (AMD EPYC, Intel Xeon).", "HSE06 single point, 4 runs (164 atoms): 433 to 554 s each on 16 vCPUs (AMD EPYC)."]}